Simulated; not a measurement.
{"formula": "ScMgAg2", "space_group": "Fm-3m", "property": "orbital make-up of the electronic states", "method": {"name": "r²SCAN, with Löwdin's projections of the states", "program": "our DFT code", "known_error": "In our tests on 61 crystals, our DFT code and VASP agreed within 0.05 eV on a centre and 1 point on a share nine times in ten, but another choice of orbitals often changes a share by 10 to 60% of itself, and typically moves a centre by 0.1 eV, or by 0.3 for an early metal's d and 0.7 for a metal's p."}, "notes": ["Our DFT code projects the states on free atoms' orbitals, made orthogonal by Löwdin's method, and our own script averages over energy, so counts and shares are approximate.", "A shell's centre is the mean energy of the middle 80% of its filled states, over all its element's atoms, and its marks are the means around their 10% and 90% points. Its count includes its share of the bonds, so a formally empty shell has one too.", "Energies are from the Fermi level, and states are counted down to −12 eV, or −17 for Sc 3d. A shell may have gaps between its marks, so its centre is a mean and needn't be a level. Weight in a distant band can pull a mark far out, and the centre too.", "Densities of states are of both spins, and are converged to about 5%, except beside narrow peaks and in dips. Those at the Fermi level are averaged over about 0.1 eV, so beside a steep edge they take in its tail.", "The rest of the states lies in shells that aren't named, such as most elements' outer s, or in no orbital, as between the atoms. Most metals' empty p shells aren't projected on, so their neighbours' counts and shares take in part of that weight.", "The d shell of Sc is wide enough to take in part of the neighbours' states, so its weight in the filled states and at the Fermi level can be too high."], "values": {"filled_shells": {"Sc 3d": {"electrons_per_atom": 2.0, "centre_eV": -1.69, "lower_mark_eV": -5.5, "upper_mark_eV": -0.1}, "Ag 4d": {"electrons_per_atom": 9.8, "centre_eV": -5.29, "lower_mark_eV": -5.9, "upper_mark_eV": -4.6}}, "states_at_the_fermi_level_per_eV_per_atom": 0.61, "mean_states_per_eV_per_atom_in_ranges_from_the_fermi_level": {"−1.5 to 0 eV": 0.46, "−0.3 to 0 eV": 0.62, "0 to 0.3 eV": 0.65, "0 to 1.5 eV": 0.47}, "shares_at_the_fermi_level_percent": {"Sc 3d": 58, "Ag 4d": 5, "the rest": 37}, "states_at_the_fermi_level_per_eV_per_atom_of_its_element": {"Sc 3d": 1.42, "Ag 4d": 0.055}}, "structure": {"cell": {"a": 6.711}, "sites": [["Sc", "4a", 0, 0, 0], ["Mg", "4b", 0.5, 0.5, 0.5], ["Ag", "8c", 0.25, 0.25, 0.25]], "relaxed_in": "r²SCAN", "starting_structure": "a calculated one from the Open Quantum Materials Database"}, "ground_state": {"method": "r²SCAN", "program": "our DFT code", "energy_above_hull_meV_per_atom": 0, "magnetic_order": "none"}, "notes_on_the_results": {"notes": ["Within 1.5 eV of the Fermi level the density of states, per eV and atom and averaged over about 0.1 eV, is highest (0.67) at +0.25 eV. It stays above half of that from −1.33 to +0.62 eV. Within 1.5 eV of the Fermi level it is lowest (0.30) at +0.75 eV."]}, "run_times": {"this_property": ["Our DFT code, r²SCAN single point with density of states (4 atoms, 9×9×9 k-mesh, 17×17×17 k-mesh for the density of states): 10 s on 4 vCPUs (AMD EPYC)."]}}